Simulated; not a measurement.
{"material": "amorphous Si₅₇Al₂₆Zr₁₁B₆ oxynitride with 45% N", "nominal_atomic_percent": {"Al": 10.39, "B": 2.4, "N": 27.01, "O": 33.02, "Si": 22.78, "Zr": 4.4}, "how_its_cells_were_made": "The learned potential PET-MAD-S 1.6 cooled 6 melts of about 100 atoms (starting temperature 4000 to 4500 K) at 110 to 120 K/ps, with its pressure corrected to DFT's, to 45% of their starting temperature, and then to 300 K in a few ps. VASP, in r²SCAN+rVV10 without spin, then relaxed each glass's atoms and volume at 0 K. Springs kept the hot anions from pairing. So fast a quench leaves more disorder than a real glass has, and the composition may really crystallise or unmix.", "caution": "Some of these results are doubtful; see the notes after them.", "cell": "Number 5 of 6. One cell's values scatter about the glass's.", "atoms_in_the_cell": {"Al": 10, "B": 2, "N": 28, "O": 34, "Si": 24, "Zr": 5}, "structure": {"method": "A learned potential's quench, last relaxed in r²SCAN+rVV10 by our DFT code.", "cubic_cell_side_angstrom": 10.681, "positions_angstrom": {"Al": [[3.98, 7.11, 2.49], [0.01, 4.13, 1.64], [4.68, 6.29, 8.26], [3.23, 8.08, 10.57], [9.6, 8.0, 4.01], [7.66, 0.49, 1.91], [6.93, 1.56, 7.59], [9.05, 7.92, 8.14], [7.18, 5.64, 9.35], [9.35, 0.41, 9.81]], "B": [[7.01, 1.07, 10.17], [2.09, 9.35, 2.17]], "N": [[0.23, 7.08, 0.05], [7.54, 10.03, 3.43], [0.52, 2.44, 1.5], [2.38, 8.58, 6.65], [3.78, 1.16, 10.54], [7.77, 3.04, 6.83], [4.58, 5.69, 3.47], [7.09, 5.51, 5.6], [10.37, 8.1, 2.4], [0.46, 10.11, 7.42], [7.86, 1.19, 9.16], [4.73, 9.22, 0.11], [7.28, 8.24, 1.1], [10.41, 9.19, 5.07], [9.27, 0.09, 0.95], [0.86, 5.56, 2.44], [0.02, 3.0, 6.69], [4.61, 6.72, 0.73], [9.19, 1.16, 5.23], [3.81, 5.01, 9.39], [6.96, 0.15, 6.41], [2.4, 7.94, 1.68], [0.46, 0.81, 9.5], [7.83, 7.19, 3.78], [6.39, 0.76, 0.61], [8.8, 3.9, 4.34], [8.5, 2.1, 2.26], [9.67, 9.2, 9.41]], "O": [[2.71, 2.71, 6.1], [10.61, 0.41, 3.14], [3.68, 7.85, 4.36], [6.34, 4.76, 10.57], [8.92, 6.19, 9.09], [6.83, 1.81, 4.25], [1.18, 4.2, 4.64], [6.19, 5.13, 7.92], [7.53, 8.34, 7.39], [4.04, 3.03, 3.74], [3.62, 7.64, 8.83], [5.44, 8.26, 2.96], [4.97, 9.37, 7.74], [4.32, 0.9, 5.26], [2.39, 9.77, 3.4], [4.24, 6.53, 6.47], [2.56, 2.67, 8.81], [2.07, 9.18, 9.41], [1.23, 0.76, 5.37], [1.66, 10.22, 1.21], [9.59, 4.71, 0.43], [6.22, 7.16, 9.43], [0.92, 4.73, 9.53], [10.46, 7.53, 7.19], [1.67, 6.63, 5.05], [5.31, 1.87, 8.3], [3.11, 0.3, 8.01], [6.46, 3.9, 2.84], [4.58, 0.17, 2.34], [5.2, 3.5, 6.04], [4.24, 4.05, 1.34], [9.95, 6.22, 4.63], [5.74, 8.79, 5.41], [2.05, 4.83, 7.26]], "Si": [[7.65, 2.96, 3.4], [7.07, 8.45, 2.82], [0.57, 9.8, 9.05], [4.76, 5.06, 0.16], [10.31, 5.68, 10.04], [0.83, 7.1, 1.64], [2.37, 4.39, 8.81], [3.88, 1.52, 8.9], [4.81, 0.11, 0.73], [9.98, 1.34, 1.99], [5.81, 7.9, 0.2], [7.62, 0.48, 4.88], [3.33, 9.15, 8.03], [6.34, 9.33, 6.84], [6.58, 4.22, 6.57], [8.36, 5.6, 4.52], [1.43, 3.78, 6.17], [4.83, 4.15, 2.87], [2.97, 7.32, 5.71], [10.56, 0.19, 4.72], [0.79, 5.65, 4.13], [9.2, 2.8, 5.84], [4.14, 2.5, 5.27], [0.6, 8.75, 6.46]], "Zr": [[4.25, 9.98, 4.08], [1.25, 1.26, 7.28], [1.75, 1.28, 0.35], [9.33, 8.62, 0.75], [5.69, 6.81, 4.77]]}}, "density": {"method": "The volume that VASP's r²SCAN+rVV10 gave after the learned potential's quench.", "known_error": "It was 4% from the measured density (root mean square) in 45 oxide glasses and dense films.", "g_per_cm3": 3.21}, "thermal_conductivity": {"method": "Calculated by the harmonic theory of Allen and Feldman, in r²SCAN+rVV10 without spin, by our plane-wave PAW DFT code. That relaxed the cell's atoms again at its volume, to 0.003 eV/Å, and found its force constants by perturbation theory, at 500 eV and Γ. They were interpolated to 4×4×4 wavevectors, with the long-ranged forces of the Born charges. A mode's diffusivity sums its couplings to the others by the heat flux, and we gave that sum's delta function a Gaussian's standard deviation of 1.6 meV, which is four spacings of the lower half of the modes. The modes have Bose–Einstein statistics, and the structure is frozen at every temperature. Anharmonicity, the long free paths of sound waves, any electrons' heat and a film's interfaces are left out.", "known_error": "It usually reads low, and it failed its check on films. For about 55 bulk oxide glasses at room temperature, it gave a median 0.8 of the measured value, and 0.65 to 1.1 for eight in ten. About a quarter of those were measured as diffusivities, which we multiplied by our own heat capacities. For 19 oxide and nitride films the median was 0.8 too, but that range was 0.5 to 1.6, and it predicted the changes between one laboratory's films no better than assuming none. In–Zn and In–Ga–Zn oxides read 0.45 to 0.75, and no oxide of Hf or Zr could be checked. Other temperatures are nearly unchecked, and the cold values can be much lower still, as Si₃N₄'s was at 100 K.", "cautions": ["Some of these results are doubtful; see the notes after them."], "at_300_k_w_per_m_k": 1.05, "along_x_y_and_z_at_300_k_w_per_m_k": [1.12, 0.962, 1.07], "by_temperature_w_per_m_k": {"100 K": 0.433, "150 K": 0.66, "200 K": 0.83, "250 K": 0.957, "300 K": 1.05, "400 K": 1.18, "500 K": 1.26, "600 K": 1.31}, "notes_on_the_results": {"cautions": ["In this cell, halving or doubling the Gaussian changes the value at 100 K by 12%."]}}, "dielectric_response": {"method": "Perturbation theory in r²SCAN+rVV10 by our DFT code, on a shifted 2×2×2 mesh, with the ions' part from the harmonic modes at Γ. One soft mode can dominate that part in a cell.", "known_error": "These weren't themselves checked against measurements. In 356 oxide cells both constants were a median 2% above those of a method in VASP, whose static constant erred by about 25% against measured oxides. That one was 1.6 to 1.8 times too high for five of nine films with much La or Zr, and only 0.4 to 0.6 of the four highest measured constants, those of Nb₂O₅, SrTa₂O₆, LaLuO₃ and a bismuth borate.", "electronic_dielectric_constant": 3.5, "static_dielectric_constant": 7.97, "mean_born_charges_e": {"Al": 2.79, "B": 2.09, "N": -2.34, "O": -1.98, "Si": 3.32, "Zr": 4.21}}, "notes_on_the_results": {"caution": ["In this cell, as last relaxed in r²SCAN+rVV10 by our DFT code, boron has only two neighbours within 2 Å at 1 of 2 sites. The learned potential's fast quench often leaves such atoms, which a real glass needn't have. In r²SCAN+rVV10, cells with them typically have a harmonic mode at 1,800 to 2,100 cm⁻¹, which cells without them lack."]}, "run_times": ["r²SCAN+rVV10 relaxation, perturbation theory with a field and Allen–Feldman sums in our DFT code (103 atoms): 391 s on 16 vCPUs (AMD EPYC)."]}